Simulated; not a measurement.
{"formula": "CaGe2O5", "space_group": "C2/c", "property": "point defect", "of": {"defect": "Ca on Ge's site", "site": ["Ge", "4a", 0, 0, 0]}, "method": {"name": "DD-RSH-CAM supercell at one k-point, with the atoms held where r²SCAN left them after a search in PBEsol, and corrected for its size", "program": "VASP 6.6.1, with our DFT code for the band gap and the permittivities, and pydefect 0.10.1 for the correction"}, "notes": ["Each charge's spin was chosen at a k-point that splits degenerate levels, and in PBEsol unless another came close there, so a higher one may be the true one. Only the nearest neighbours are listed, so longer bonds may be left out.", "In our tests on nine oxides of Zn, Cd or main-group metals, DD-RSH-CAM's gap was always wider than the measured one, by 0.7 eV on average. So this gap may be too wide, and levels may lie nearer one edge or both than is given.", "The remaining notes are on the crystal's structure and ground state.", "A measured crystal that otherwise matches it is reported with a distortion to a lower symmetry, which the calculated one lacks.", "The gap in r²SCAN is typically 20 to 30% too narrow, by our tests."], "caution": "Some of these results are doubtful; see the notes after them.", "structure": {"cell": {"a": 6.558, "b": 8.786, "c": 6.887, "beta": 113.21}, "sites": [["Ca", "4e", 0, 0.3291, 0.25], ["Ge", "4a", 0, 0, 0], ["Ge", "4e", 0, 0.685, 0.25], ["O", "4e", 0, 0.0689, 0.25], ["O", "8f", 0.1055, 0.202, 0.6017], ["O", "8f", 0.1934, 0.44, 0.9267]], "relaxed_in": "r²SCAN", "starting_structure": "a calculated one from the Materials Project"}, "values": {"host_band_gap_eV": 6.37, "stable_charges": [2, -1, -2], "transition_levels": [{"charges": "+2/-1", "above_valence_band_eV": 1.98, "below_conduction_band_eV": 4.38}, {"charges": "-1/-2", "above_valence_band_eV": 3.03, "below_conduction_band_eV": 3.34}]}, "ground_state": {"method": "r²SCAN", "program": "our DFT code", "energy_above_hull_meV_per_atom": 0, "magnetic_order": "none"}, "notes_on_the_results": {"notes": ["Charges from +2 to −2 were calculated, in a supercell of 80 atoms whose images lie 9.8 Å apart. There, at one mean-value k-point, away from Γ, VASP relaxed 18 defect structures with PBEsol, and then, with r²SCAN, the best at each charge that the defect held. A relaxation stops, often at its first step in the second functional, once it is predicted to gain under 4 meV more in the first or 8 meV in the second, and that gain is counted. One that runs out of steps may have up to 50 meV left. The size correction (after Kumagai and Oba) uses a static permittivity of 10.7 to 12.2 by axis. Of two sites it is on the one that is lowest at a charge of −2, by 1.12 eV in PBEsol. Its other charges were started only there, and on another site its levels may differ.", "VASP then ran DD-RSH-CAM on six of the defect's structures and on the perfect cell, with the atoms held. Those are the states that were stable in r²SCAN or might become so, and the hybrid hasn't tested any other charge. The valence-band top is the perfect cell's highest level, moved by r²SCAN's step from its k-point to the true top, and the gap of 6.4 eV is DD-RSH-CAM's by our DFT code. DD-RSH-CAM's share of exact exchange falls from 100% at short range to 28% at long range, which is the inverse of the crystal's electronic permittivity, and is half way between at 0.3 Å.", "As the Fermi level rises through the gap, the defect's charge goes from +2 to −1, then −2. (+2/−1) lies 1.98 eV above the valence-band top and 4.38 eV below the conduction-band bottom. It takes more than one electron at once (negative U), and there the charge +1 lies 0.27 eV higher and 0 lies 0.44 eV higher. (−1/−2) lies 3.03 eV above the valence-band top and 3.34 eV below the conduction-band bottom.", "Counting from the valence-band top, the study from r²SCAN's energies, in HSE06's gap of 4.6 eV, has (+2/−1) unsettled at 0.65 eV; (−1/−2) at 2.00 eV. That puts (−1/−2) 2.63 eV below HSE06's conduction-band bottom. That study's energy at a charge of −1 isn't plain r²SCAN's, whose self-interaction tends to spread a carrier. The trapped hole's energy is taken from its orbital, as calculated in the same structure without that carrier. Not all of that study's levels are settled.", "At a charge of −2, it has 6 O at 2.14 to 2.27 Å, where Ge had 6 O at 1.82 to 1.94 Å. At a charge of −1, with one unpaired electron and 83% of the atoms' spin on one O, it has 6 O at 2.09 to 2.27 Å, where Ge had 6 O at 1.82 to 1.94 Å. At a charge of +2, with two unpaired electrons and 74% of the atoms' spin on two O, it has 6 O at 2.14 to 2.46 Å, where Ge had 6 O at 1.82 to 1.94 Å, and lies 0.5 Å off the site, and one O atom has moved 2.0 Å off its site, and two O have formed a bond of 1.38 Å.", "At a charge of +2, DD-RSH-CAM leaves a force of 3.3 eV/Å, net of any in the perfect cell, on an atom, so that state might gain up to some tenths of an eV by relaxing. With self-interaction taken out, the study in r²SCAN traps a hole 2.00 eV from the valence-band top, at a charge of −1. Methods can differ by half an eV or more on such a carrier, even on one structure.", "Another form of this crystal is 2 meV per atom lower, so this one may be unstable to a distortion that this supercell can't hold."], "on_the_method": {"known_error": "This sort of defect wasn't checked systematically, but donors' levels deeper than 0.1 eV were 0.4 eV from measured ones on average, and anion vacancies' 0.2 eV."}}, "run_times": {"this_property": ["Our DFT code, r²SCAN DFPT permittivity and Born charges with their ground state (16 atoms, 48 k-points, further k-points of its own for the field's response): 16 s on 16 vCPUs (AMD EPYC).", "Our DFT code, RPA@r²SCAN dielectric matrix at one q-point with its ground state (16 atoms, 3 k-points, 761 empty bands, 150 eV screening cutoff): 12 s on 16 vCPUs (Intel Xeon).", "Our DFT code, DD-RSH-CAM single point (16 atoms, 30 k-points): 35 s on 16 vCPUs (Intel Xeon).", "Our DFT code, DD-RSH-CAM's screened stand-in single point with band energies (16 atoms, 30 k-points, bands at 1 k-point): 47 s on 16 vCPUs (Intel Xeon).", "Our DFT code, r²SCAN single point (16 atoms, 48 k-points): 11 s on 4 vCPUs (Intel Xeon).", "Our DFT code, HSE06 single point with band energies (16 atoms, 30 k-points, bands at 1 k-point): 35 s on 16 vCPUs (Intel Xeon).", "Our DFT code, r²SCAN single point with band energies (16 atoms, 135 k-points, bands at 4 k-points): 22 s on 4 vCPUs (Intel Xeon).", "Our DFT code, r²SCAN DFPT Γ-point phonons, permittivity and Born charges with their ground state (16 atoms, 48 k-points, further k-points of its own for the field's response): 35 s on 16 vCPUs (AMD EPYC).", "pydefect, finite-size charge corrections, 33 runs: 2 to 5 s each on 4 vCPUs, summing to 89 s.", "Its runs, timed or not, include those on the perfect crystal, and the semilocal search for the defect's structures."]}}